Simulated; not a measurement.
{"series": "Al(C2H5)2(acac)* → Al(C2H5)2* + acac* (acac is acetylacetonate, C5H7O2), on the clean faces of conductors", "what_changes": "the face", "about": "These values are gathered from the members' own records, and the series may have further members that aren't given here. A pair of members is compared in the methods that have both. The methods disagree on it if two put it in opposite orders, each by more than any stated margin, and it's otherwise too close to tell if one is within that margin. Signs are counted likewise. A percentage is null where the mean size is within the margin. Agreement between methods doesn't show that they're right.", "quantities": [{"quantity": "the reaction's energy, in eV", "methods_and_checks": ["Plane-wave PAW DFT. rev-vdW-DF2 made the structures and vibrations, from starts that learned potentials proposed, and r²SCAN+rVV10, optB88-vdW and RPBE are single points on those structures. optB88-vdW is close kin to rev-vdW-DF2, so their agreement shows little, and RPBE has no dispersion, so it binds large fragments too weakly. A star marks what is adsorbed. Each fragment is alone in its cell on a clean face, where a film that grows is crowded and rough. Energies are electronic, with no zero-point energy unless they say so. Against 9 binding energies of H, O and small molecules on Ru, Rh and Ir, derived from measurements, the mean absolute error was 0.33 eV (29% of the mean size) in rev-vdW-DF2, 0.49 (43%) in r²SCAN+rVV10, 0.33 (29%) in optB88-vdW and 0.29 (25%) in RPBE. In rev-vdW-DF2, all of them were too strong. RPBE's error is mostly that of NH₃ and two alkanes, which it binds too weakly or not at all. In rev-vdW-DF2, 7 differences between them of over 0.2 eV (0.61 on average) were 25% off, and 100% had the right sign. So rev-vdW-DF2 missed our pass mark (0.2 eV and 25%, with differences under 50% off and 85% right in sign). Trends between faces are barely tested. No measured case had a halogen, a precursor or a large ligand, or was on Mo or a compound. In all 26 whole reactions that were checked against tabulated enthalpies (of metal halides, carbonyls and RuO₄), all four methods put the way from the gaseous precursor to the film too far uphill, by a mean 1.6 to 1.9 eV a molecule (47% to 57% of the mean size). Their spread doesn't show this error, and how it's shared among the steps is unknown."], "members": [{"member": "Al₃Sc(111)", "rev-vdW-DF2": -0.15, "r²SCAN+rVV10": -0.1, "optB88-vdW": -0.13, "RPBE": -0.67}, {"member": "CoAl(110)", "note": "Al(C2H5)2(acac)* had the program's warning on its electronic state: unconfirmed nonmagnetic state.", "rev-vdW-DF2": 0.45, "r²SCAN+rVV10": 0.42, "optB88-vdW": 0.53, "RPBE": 0.16}, {"member": "IrAl(110)", "rev-vdW-DF2": 0.63, "r²SCAN+rVV10": 0.71, "optB88-vdW": 0.62, "RPBE": 0.28}, {"member": "NiAl(100)", "rev-vdW-DF2": 0.14, "r²SCAN+rVV10": 0.3, "optB88-vdW": 0.16, "RPBE": 0.04}, {"member": "NiAl(110)", "rev-vdW-DF2": 0.45, "r²SCAN+rVV10": 0.59, "optB88-vdW": 0.42, "RPBE": -0.5}, {"member": "Ni₂Al₃(10-11)", "rev-vdW-DF2": 0.44, "r²SCAN+rVV10": 0.38, "optB88-vdW": 0.52, "RPBE": 0.34}, {"member": "RhAl(110)", "rev-vdW-DF2": 0.69, "r²SCAN+rVV10": 0.73, "optB88-vdW": 0.86, "RPBE": 0.44}, {"member": "RuAl(100)", "rev-vdW-DF2": 1.58, "r²SCAN+rVV10": 1.78, "optB88-vdW": 1.66, "RPBE": 1.24}, {"member": "RuAl(110)", "rev-vdW-DF2": 0.59, "r²SCAN+rVV10": 0.52, "optB88-vdW": 0.64, "RPBE": 0.3}, {"member": "η₂-CuAl(001)", "rev-vdW-DF2": 0.85, "r²SCAN+rVV10": 0.85, "optB88-vdW": 0.97, "RPBE": 0.32}, {"member": "θ-CuAl₂(001)", "note": "acac* moves an atom of the slab by 0.8 Å, so it doesn't simply lie on the face as that was cut.", "rev-vdW-DF2": 0.49, "r²SCAN+rVV10": 0.33, "optB88-vdW": 0.59, "RPBE": 0.44}, {"member": "θ-CuAl₂(101)", "rev-vdW-DF2": 0.35, "r²SCAN+rVV10": 0.32, "optB88-vdW": 0.39, "RPBE": -0.22}]}, {"quantity": "the barrier, as the rise from the reactants to the highest of them, the top and the products, in eV"}]}